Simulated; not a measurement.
{"formula": "Pb2LuAl3O8", "space_group": "Pn-3m", "property": "refractive index and optical absorption", "method": {"name": "r²SCAN with spin–orbit coupling, by independent particles, with the shift that would give HSE06's gap without the coupling, and without excitons, local fields or phonons", "program": "dft", "known_error": "In our tests it missed 15 measured gaps of compounds of Tl, Pb or Bi by 0.4 eV on average, mostly too low, and eight refractive indices were 4% too high."}, "notes": ["Each transition is smeared by 0.1 eV, which limits how well an onset is placed.", "r²SCAN puts lutetium's filled 4f level too high, so it may form the valence top here or mix into it, where a real crystal's doesn't.", "The remaining notes are on the crystal's structure and ground state.", "The gap in r²SCAN is typically 20 to 30% too narrow, by our tests.", "With spin–orbit coupling a gap in r²SCAN is usually too narrow, so it needn't be nearer the real one than the gap without."], "caution": "The crystal's structure or ground state is in some doubt; see the notes after the results.", "structure": {"origin_choice": 2, "cell": {"a": 9.404}, "sites": [["Pb", "8e", 0.3845, 0.3845, 0.3845], ["Lu", "4b", 0, 0, 0], ["Al", "12f", 0.5, 0.25, 0.75], ["O", "8e", 0.1363, 0.1363, 0.1363], ["O", "24k", 0.0901, 0.0901, 0.7654]], "relaxed_in": "r²SCAN", "starting_structure": "a measured one from the Crystallography Open Database"}, "values": {"refractive_index_at_long_wavelengths": 1.93, "electronic_permittivity": 3.73, "refractive_index_at_589_nm": 1.98, "abbe_number": 24, "onset_of_direct_absorption_at_1_per_μm_eV": 4.09, "onset_above_band_gap_eV": 0.54, "onset_of_direct_absorption_at_10_per_μm_eV": 4.67, "direct_absorption_at_589_nm_per_μm": 0, "efficiency_of_an_ideal_solar_cell_0.5_μm_thick_by_direct_absorption_percent": 0.0}, "ground_state": {"method": "r²SCAN", "program": "dft", "energy_above_hull_meV_per_atom": 54, "magnetic_order": "none"}, "notes_on_the_results": {"notes": ["Every transition is moved up by 0.78 eV, which without the coupling would make the least direct gap 4.37 eV, as in HSE06. The coupling narrows r²SCAN's least direct gap by 0.50 eV, to 3.10 eV, which the shift makes 3.87 eV. It narrows r²SCAN's band gap by 0.51 eV, and the same change turns the 4.06 eV in HSE06 into 3.55 eV.", "Up to 11 eV, the mean ε₂, smoothed by 0.1 eV, has peaks of 3.6 at 5.6 eV, 4.5 at 7.2 eV and 3.6 at 9.4 eV.", "Without the coupling, by the same functional and shift, absorption would reach 1 per μm at 4.41 eV, which is 0.35 eV above its band gap of 4.06 eV; the index at 589 nm would be 1.96; the Abbe number would be 27.6; a film's efficiency would be 0.0%.", "The remaining notes are on the crystal's structure and ground state.", "The ground state's band edges weren't searched for again with spin–orbit coupling, so its gap with that may be too wide."]}, "run_times": {"this_property": ["HSE06 single point with band energies (56 atoms, 2×2×2 k-mesh, bands at 1 k-point): 72 s on 32 vCPUs (AMD EPYC).", "r²SCAN+SOC single point with band energies (56 atoms, 3×3×3 k-mesh, with a search for the band edges over many further k-points): 40 s on 16 vCPUs (AMD EPYC).", "r²SCAN+SOC single point with independent-particle optics (56 atoms, 3×3×3 k-mesh, 12×12×12 k-mesh for the optics, 828 bands): 37 min on 16 vCPUs (AMD EPYC).", "r²SCAN single point with independent-particle optics (56 atoms, 3×3×3 k-mesh, 12×12×12 k-mesh for the optics, 414 bands): 3.4 min on 16 vCPUs (AMD EPYC).", "r²SCAN single point with independent-particle optics (56 atoms, 3×3×3 k-mesh, 414 bands, k·p interpolation between the k-points): 2.6 min on 4 vCPUs (AMD EPYC).", "Together these used 12 vCPU-hours."]}}